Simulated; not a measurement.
{"formula": "BaIn2O4", "space_group": "P2_1/m", "property": "point defect", "of": {"defect": "In on Ba's site"}, "method": {"name": "DD-RSH-CAM supercell at one k-point, with the atoms held where r²SCAN left them after a search in PBEsol, and corrected for its size", "program": "VASP 6.6.1, with our DFT code for the band gap and the permittivities, and pydefect 0.10.1 for the correction"}, "notes": ["Charges from +1 to −1 were calculated, in a supercell of 70 atoms whose images lie 10.2 Å apart. There, at one mean-value k-point, away from Γ, VASP relaxed eleven defect structures with PBEsol, and then, with r²SCAN, the best at each charge that the defect held. A relaxation stops, often at its first step in the second functional, once it is predicted to gain under 4 meV more in the first or 8 meV in the second, and that gain is counted. One that runs out of steps may have up to 50 meV left. The size correction (after Kumagai and Oba) uses a static permittivity of 10.5 to 13.6 by axis.", "Only the nearest neighbours are listed, so longer bonds may be left out.", "In our tests on nine oxides of Zn, Cd or main-group metals, DD-RSH-CAM's gap was always wider than the measured one, by 0.7 eV on average. So this gap may be too wide, and levels may lie nearer one edge or both than is given.", "The remaining notes are on the crystal's structure and ground state.", "The gap in r²SCAN is typically 20 to 30% too narrow, by our tests."], "structure": {"cell": {"a": 6.379, "b": 4.352, "c": 8.09, "beta": 101.19}, "sites": [["Ba", "2e", 0.2315, 0.25, 0.4267], ["In", "2e", 0.3457, 0.25, 0.8684], ["In", "2e", 0.8442, 0.25, 0.8883], ["O", "2e", 0.0396, 0.25, 0.6946], ["O", "2e", 0.1454, 0.25, 0.0702], ["O", "2e", 0.5593, 0.25, 0.6895], ["O", "2e", 0.6376, 0.25, 0.0693]], "relaxed_in": "r²SCAN", "starting_structure": "a calculated one from the Open Quantum Materials Database"}, "values": {"host_band_gap_eV": 5.02, "stable_charges": [1, -1], "further_charges_may_be_stable": true, "transition_levels": [{"charges": "+1/-1", "above_valence_band_eV": 3.53, "below_conduction_band_eV": 1.5}]}, "ground_state": {"method": "r²SCAN", "program": "our DFT code", "energy_above_hull_meV_per_atom": 0, "magnetic_order": "none"}, "notes_on_the_results": {"notes": ["VASP then ran DD-RSH-CAM on three of the defect's structures and on the perfect cell, with the atoms held. Those are the states that were stable in r²SCAN or might become so, and the hybrid hasn't tested any other charge. The valence-band top is the perfect cell's highest level, moved by r²SCAN's step from its k-point to the true top, and the gap of 5.0 eV is DD-RSH-CAM's by our DFT code. DD-RSH-CAM's share of exact exchange falls from 100% at short range to 26% at long range, which is the inverse of the crystal's electronic permittivity, and is half way between at 0.4 Å.", "As the Fermi level rises through the gap, the defect's charge goes from +1 to −1. (+1/−1) lies 3.53 eV above the valence-band top and 1.50 eV below the conduction-band bottom. It takes more than one electron at once, but there the charge 0 lies 0.04 eV higher, so near that a negative U isn't shown.", "Counting from the valence-band top, the study from r²SCAN's energies, in HSE06's gap of 3.7 eV, has (+1/−1) at 2.66 eV. That puts (+1/−1) 1.05 eV below HSE06's conduction-band bottom.", "At a charge of +1, it has 5 O at 2.14 to 2.92 Å, where Ba had 7 O at 2.68 to 2.83 Å (of which 2 O are now 3.33 to 3.37 Å away), and lies 0.6 Å off the site, and one O atom has moved 0.9 Å towards the defect's site. At a charge of −1, it has 4 O at 2.48 to 2.90 Å, where Ba had 7 O at 2.68 to 2.83 Å (of which 3 O are now 3.03 to 3.16 Å away)."], "on_the_method": {"known_error": "This sort of defect wasn't checked systematically, but donors' levels deeper than 0.1 eV were 0.4 eV from measured ones on average, and anion vacancies' 0.2 eV."}}, "run_times": {"this_property": ["Our DFT code, r²SCAN DFPT permittivity and Born charges with their ground state (14 atoms, 72 k-points, further k-points of its own for the field's response): 19 s on 16 vCPUs (AMD EPYC).", "Our DFT code, RPA@r²SCAN dielectric matrix at one q-point with its ground state (14 atoms, 2 k-points, 919 empty bands, 150 eV screening cutoff): 17 s on 16 vCPUs (AMD EPYC).", "Our DFT code, DD-RSH-CAM single point (14 atoms, 50 k-points): 54 s on 16 vCPUs (AMD EPYC).", "Our DFT code, DD-RSH-CAM's screened stand-in single point with band energies, 2 runs (14 atoms, 50 k-points, bands at 1 k-point): 56 to 89 s each on 16 vCPUs (AMD EPYC).", "Our DFT code, r²SCAN single point (14 atoms, 48 k-points): 9 s on 4 vCPUs (AMD EPYC).", "Our DFT code, HSE06 single point with band energies (14 atoms, 50 k-points, bands at 1 k-point): 73 s on 16 vCPUs (AMD EPYC).", "Our DFT code, r²SCAN single point with band energies (14 atoms, 80 k-points, bands at 4 k-points): 11 s on 4 vCPUs (AMD EPYC).", "Our DFT code, r²SCAN DFPT Γ-point phonons, permittivity and Born charges with their ground state (14 atoms, 72 k-points, further k-points of its own for the field's response): 38 s on 16 vCPUs (AMD EPYC).", "pydefect, finite-size charge corrections, 12 runs: 2 to 3 s each on 4 vCPUs (AMD EPYC), summing to 29 s.", "Its runs, timed or not, include those on the perfect crystal, and the semilocal search for the defect's structures."]}}